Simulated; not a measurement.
{"formula": "Pb(IO3)2", "space_group": "P2_1/c", "property": "orbital make-up of the electronic states", "method": {"name": "r²SCAN, with Löwdin's projections of the states", "program": "our DFT code", "known_error": "In our tests on 61 crystals, our DFT code and VASP agreed within 0.05 eV on a centre and 1 point on a share nine times in ten, but another choice of orbitals often changes a share by 10 to 60% of itself, and typically moves a centre by 0.1 eV, or by 0.3 for an early metal's d and 0.7 for a metal's p."}, "notes": ["Our DFT code projects the states on free atoms' orbitals, made orthogonal by Löwdin's method, and our own script averages over energy, so counts and shares are approximate.", "A shell's centre is the mean energy of the middle 80% of its filled states, over all its element's atoms, and its marks are the means around their 10% and 90% points. Its count includes its share of the bonds, so a formally empty shell has one too.", "What a shell has below the lowest energy that is counted, as in the 2s bands of N, O and F, is left out, so its count can be short.", "Energies are from the valence-band top, and states are counted down to −12 eV, or −17 for Pb 6s. A shell may have gaps between its marks, so its centre is a mean and needn't be a level. Weight in a distant band can pull a mark far out, and the centre too.", "The shares of the highest filled and the lowest empty state are means over any states that are degenerate with them. Those within 0.3 eV can differ, since a flatter band nearby can outweigh that state.", "The rest of the states lies in shells that aren't named, such as most elements' outer s, or in no orbital, as between the atoms.", "These states are calculated without spin–orbit coupling, which would split I 5p and Pb 6p.", "The remaining notes are on the crystal's structure and ground state.", "The gap in r²SCAN is typically 20 to 30% too narrow, by our tests.", "With spin–orbit coupling a gap in r²SCAN is usually too narrow, so it needn't be nearer the real one than the gap without."], "caution": "The crystal's structure or ground state is in some doubt; see the notes after the results.", "values": {"filled_shells": {"Pb 6s": {"electrons_per_atom": 1.9, "centre_eV": -4.89, "lower_mark_eV": -7.1, "upper_mark_eV": -0.3}, "Pb 6p": {"electrons_per_atom": 0.8, "centre_eV": -3.28, "lower_mark_eV": -6.5, "upper_mark_eV": -1.2}, "I 5p": {"electrons_per_atom": 2.3, "centre_eV": -5.02, "lower_mark_eV": -7.1, "upper_mark_eV": -2.4}, "O 2p": {"electrons_per_atom": 4.9, "centre_eV": -2.37, "lower_mark_eV": -5.7, "upper_mark_eV": -0.6}}, "shares_within_0.3_eV_of_the_valence_band_top_percent": {"O 2p": 73, "Pb 6s": 15, "I 5p": 4, "Pb 6p": 1, "the rest": 7}, "shares_within_0.3_eV_of_the_conduction_band_bottom_percent": {"I 5p": 46, "O 2p": 24, "Pb 6p": 14, "the rest": 16}, "shares_of_the_highest_filled_state_percent": {"O 2p": 73, "Pb 6s": 17, "I 5p": 3, "Pb 6p": 1, "the rest": 6}, "shares_of_the_lowest_empty_state_percent": {"I 5p": 44, "O 2p": 21, "Pb 6p": 18, "the rest": 16}}, "structure": {"cell": {"a": 6.947, "b": 13.269, "c": 7.148, "beta": 116.77}, "sites": [["Pb", "4e", 0.0281, 0.1299, 0.3396], ["I", "4e", 0.3337, 0.6178, 0.8784], ["I", "4e", 0.337, 0.116, 0.972], ["O", "4e", 0.0845, 0.1679, 0.9501], ["O", "4e", 0.1491, 0.5566, 0.9608], ["O", "4e", 0.2685, 0.5175, 0.4461], ["O", "4e", 0.2959, 0.7477, 0.9284], ["O", "4e", 0.3116, 0.1461, 0.7134], ["O", "4e", 0.4175, 0.0943, 0.3815]], "relaxed_in": "r²SCAN", "starting_structure": "a calculated one from the Materials Cloud three-dimensional crystals database, as copied in the data set Massive Atomic Diversity"}, "ground_state": {"method": "r²SCAN", "program": "our DFT code", "energy_above_hull_meV_per_atom": 0, "magnetic_order": "none"}, "notes_on_the_results": {"notes": ["The remaining notes are on the crystal's structure and ground state.", "The ground state's band edges weren't searched for again with spin–orbit coupling, so its gap with that may be too wide."]}, "run_times": {"this_property": ["Our DFT code, r²SCAN single point with density of states (36 atoms, 48 k-points, 405-point k-mesh for the density of states): 3.8 min on 16 vCPUs (Intel Xeon)."]}}